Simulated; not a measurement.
{"series": "Hf0.5Zr0.5O2 with 2n W on cation sites and n cation vacancies, in a cell of 32 formula units, stress-free", "what_changes": "the number n", "about": "These values are gathered from the members' own records, and the series may have further members that aren't given here. A pair of members is compared in the methods that have both. The methods disagree on it if two put it in opposite orders, each by more than any stated margin, and it's otherwise too close to tell if one is within that margin. Signs are counted likewise. A percentage is null where the mean size is within the margin. Agreement between methods doesn't show that they're right.", "quantities": [{"quantity": "the monoclinic (P2₁/c) phase's energy over the polar phase's, in meV per formula unit", "methods_and_checks": ["DFT, from structures that the learned potential PET-MAD proposed. Each semilocal functional has its own relaxations, and any other method is a single point on those of r²SCAN+rVV10. The nearest checks against measurements follow, for r²SCAN+rVV10. The tetragonal phase's energy over the monoclinic's at 0 K, against the heats of that change in hot HfO2 and ZrO2: 28% too high on 2 values (mark 30%); the change is 98% off. This missed our marks. Whether the dopants with which one lab found a high remanent polarisation (Y, La, Sr, Ba, Nd, Sm and Er) favour polar over monoclinic HfO2, at 6.25%, more than those with a low one (Al, Ga, In, Mg, Co and Ni): 42 of 42 pairs go the right way. This met our marks. The order within either group wasn't tested. Which way HfO2's phases move with more Y, Sr, Ba, Mg or Ce, against experiment: 5 of 6 go the right way. This met our marks. The wrong one is Mg's."], "members": [{"member": "n = 0 (Hf16Zr16O64)", "r²SCAN+rVV10": -38.9, "r²SCAN": -55.7, "PBEsol": -56.4, "LDA": -44.2, "HSE06": -65.6}, {"member": "n = 1 (Zr15Hf14W2O64)", "r²SCAN+rVV10": -30.8, "r²SCAN": -46.7, "PBEsol": -48.4, "LDA": -36.3, "HSE06": -57.9}, {"member": "n = 2 (Zr14Hf12W4O64)", "note": "Its own record lists a doubt. The cell that is listed as the polar phase is strongly distorted, and lies 25% of the way to the monoclinic phase.", "r²SCAN": -56.8, "PBEsol": -71.0, "LDA": -77.3, "HSE06": -61.2}]}, {"quantity": "the tetragonal (P4₂/nmc) phase's energy over the polar phase's, in meV per formula unit", "methods_and_checks": ["DFT, from structures that the learned potential PET-MAD proposed. Each semilocal functional has its own relaxations, and any other method is a single point on those of r²SCAN+rVV10. The nearest checks against measurements follow, for r²SCAN+rVV10. The tetragonal phase's energy over the monoclinic's at 0 K, against the heats of that change in hot HfO2 and ZrO2: 28% too high on 2 values (mark 30%); the change is 98% off. This missed our marks. Whether the dopants with which one lab found a high remanent polarisation (Y, La, Sr, Ba, Nd, Sm and Er) favour polar over monoclinic HfO2, at 6.25%, more than those with a low one (Al, Ga, In, Mg, Co and Ni): 42 of 42 pairs go the right way. This met our marks. The order within either group wasn't tested. Which way HfO2's phases move with more Y, Sr, Ba, Mg or Ce, against experiment: 5 of 6 go the right way. This met our marks. The wrong one is Mg's."], "members": [{"member": "n = 0 (Hf16Zr16O64)", "r²SCAN+rVV10": 53.9, "r²SCAN": 56.4, "PBEsol": 50.5, "LDA": 39.2, "HSE06": 54.2}, {"member": "n = 1 (Zr15Hf14W2O64)", "note": "Its own record lists a doubt. The cell that is listed as tetragonal is so only on average. It has distorted with the cell's own period, and only 59% of the Hf and Zr that could have eight bonds keep them. An undistorted tetragonal phase would lie higher.", "r²SCAN+rVV10": 17.2, "r²SCAN": 13.3, "PBEsol": 16.2, "LDA": 16.7, "HSE06": 8.3}, {"member": "n = 2 (Zr14Hf12W4O64)", "note": "Its own record lists a doubt. The cell that is listed as the polar phase is strongly distorted, and lies 25% of the way to the monoclinic phase. The cell that is listed as tetragonal is so only on average. It has distorted with the cell's own period, and only 54% of the Hf and Zr that could have eight bonds keep them. An undistorted tetragonal phase would lie higher.", "r²SCAN": 9.5, "PBEsol": -4.6, "LDA": -25.7, "HSE06": 12.4}]}, {"quantity": "the polar phase's gap, in eV", "methods_and_checks": ["DFT, from structures that the learned potential PET-MAD proposed. Each semilocal functional has its own relaxations, and any other method is a single point on those of r²SCAN+rVV10. The gap counts a defect's level. The nearest checks against measurements follow. The HSE06 gap, against a film of Hf0.5Zr0.5O2: 6% too high on 1 value (mark 10%). This met our marks."], "members": [{"member": "n = 0 (Hf16Zr16O64)", "r²SCAN+rVV10": 4.58, "r²SCAN": 4.58, "PBEsol": 4.03, "LDA": 4.05, "HSE06": 5.72}, {"member": "n = 1 (Zr15Hf14W2O64)", "r²SCAN+rVV10": 2.85, "r²SCAN": 2.84, "PBEsol": 2.49, "LDA": 2.47, "HSE06": 3.9}, {"member": "n = 2 (Zr14Hf12W4O64)", "note": "Its own record lists a doubt. The cell that is listed as the polar phase is strongly distorted, and lies 25% of the way to the monoclinic phase.", "r²SCAN+rVV10": 2.85, "r²SCAN": 2.91, "PBEsol": 2.51, "LDA": 2.4, "HSE06": 3.89}], "agreement": {"margin": 0.03, "all methods": {"on_each_member's_sign": {"agree": 3, "disagree": 0}, "on_each_pair's_order": {"agree": 2, "disagree": 1}}, "r²SCAN against r²SCAN+rVV10": {"on_each_member's_sign": {"agree": 3, "disagree": 0}, "on_each_pair's_order": {"agree": 2, "disagree": 0, "too_close_to_tell": 1}, "mean_difference": 0.0167, "mean_absolute_difference_as_percent_of_the_mean_size": 0.7, "mean_absolute_difference_in_changes_between_members_as_percent_of_their_mean_size": 4.0}, "PBEsol against r²SCAN+rVV10": {"on_each_member's_sign": {"agree": 3, "disagree": 0}, "on_each_pair's_order": {"agree": 2, "disagree": 0, "too_close_to_tell": 1}, "mean_difference": -0.417, "mean_absolute_difference_as_percent_of_the_mean_size": 12.2, "mean_absolute_difference_in_changes_between_members_as_percent_of_their_mean_size": 12.1}, "LDA against r²SCAN+rVV10": {"on_each_member's_sign": {"agree": 3, "disagree": 0}, "on_each_pair's_order": {"agree": 2, "disagree": 0, "too_close_to_tell": 1}, "mean_difference": -0.453, "mean_absolute_difference_as_percent_of_the_mean_size": 13.2, "mean_absolute_difference_in_changes_between_members_as_percent_of_their_mean_size": 8.7}, "HSE06 against r²SCAN+rVV10": {"on_each_member's_sign": {"agree": 3, "disagree": 0}, "on_each_pair's_order": {"agree": 2, "disagree": 0, "too_close_to_tell": 1}, "mean_difference": 1.08, "mean_absolute_difference_as_percent_of_the_mean_size": 31.4, "mean_absolute_difference_in_changes_between_members_as_percent_of_their_mean_size": 5.8}}}, {"quantity": "the barrier to uniform reversal by the tetragonal structure, in meV per formula unit", "methods_and_checks": ["DFT, from structures that the learned potential PET-MAD proposed. Each semilocal functional has its own relaxations, and any other method is a single point on those of r²SCAN+rVV10. A barrier is its top over the starting state, so it leaves out the larger climb from any lower structure on the way. Barriers have no measured values. The nearest checks against measurements follow, for r²SCAN+rVV10. The steepest slope of a uniform reversal's energy against its polarisation, on the route where it's least, against the coercive fields along c of (111) HfO2 films with Ce, Y or Zr: 7.7 times as large on 5 values (mark 50%). This missed our marks. Films switch by nuclei and moving walls."], "members": [{"member": "n = 0 (Hf16Zr16O64)", "r²SCAN+rVV10": 62.2, "r²SCAN": 61.1, "PBEsol": 59.2, "LDA": 56.9, "HSE06": 59.4}, {"member": "n = 1 (Zr15Hf14W2O64)", "r²SCAN+rVV10": 49.3, "r²SCAN": 46.6, "PBEsol": 47.0, "LDA": 43.5, "HSE06": 43.2}, {"member": "n = 2 (Zr14Hf12W4O64)", "note": "Its own record lists a doubt. The cell that is listed as the polar phase is strongly distorted, and lies 25% of the way to the monoclinic phase.", "r²SCAN": 92.6, "PBEsol": 62.1, "LDA": 43.7, "HSE06": 85.0}]}, {"quantity": "the barrier to uniform reversal across the cation planes, in meV per formula unit", "methods_and_checks": ["DFT, from structures that the learned potential PET-MAD proposed. Each semilocal functional has its own relaxations, and any other method is a single point on those of r²SCAN+rVV10. A barrier is its top over the starting state, so it leaves out the larger climb from any lower structure on the way. Barriers have no measured values. The nearest checks against measurements follow, for r²SCAN+rVV10. The steepest slope of a uniform reversal's energy against its polarisation, on the route where it's least, against the coercive fields along c of (111) HfO2 films with Ce, Y or Zr: 7.7 times as large on 5 values (mark 50%). This missed our marks. Films switch by nuclei and moving walls."], "members": [{"member": "n = 0 (Hf16Zr16O64)", "r²SCAN+rVV10": 148.2, "r²SCAN": 161.8, "PBEsol": 152.4, "LDA": 148.3, "HSE06": 181.5}, {"member": "n = 1 (Zr15Hf14W2O64)", "r²SCAN+rVV10": 143.6, "r²SCAN": 155.3, "PBEsol": 143.9, "LDA": 140.6, "HSE06": 169.4}, {"member": "n = 2 (Zr14Hf12W4O64)", "note": "Its own record lists a doubt. The cell that is listed as the polar phase is strongly distorted, and lies 25% of the way to the monoclinic phase. In r²SCAN+rVV10 the band across the cation planes turns sharply at its highest image, which thus wasn't climbing when the band ended. So that barrier is only that image's height, and may be no saddle's.", "r²SCAN": 179.8, "PBEsol": 180.7, "LDA": 154.1, "HSE06": 231.4}]}, {"quantity": "the barrier on the lowest free path found, in meV per formula unit", "methods_and_checks": ["DFT, from structures that the learned potential PET-MAD proposed. Each semilocal functional has its own relaxations, and any other method is a single point on those of r²SCAN+rVV10. A barrier is its top over the starting state, so it leaves out the larger climb from any lower structure on the way. On a free path the rows of atoms needn't reverse in step, so its barrier depends on the cell's size. The main method is r²SCAN+rVV10. The other methods have only the saddle that is highest in the main one. Barriers have no measured values. The nearest checks against measurements follow, for r²SCAN+rVV10. The steepest slope of a uniform reversal's energy against its polarisation, on the route where it's least, against the coercive fields along c of (111) HfO2 films with Ce, Y or Zr: 7.7 times as large on 5 values (mark 50%). This missed our marks. Films switch by nuclei and moving walls."], "members": [{"member": "n = 0 (Hf16Zr16O64)", "r²SCAN+rVV10": 56.8, "r²SCAN": 61.4, "PBEsol": 56.3, "LDA": 55.9}, {"member": "n = 1 (Zr15Hf14W2O64)", "r²SCAN+rVV10": 33.1, "r²SCAN": 31.9, "PBEsol": 31.2, "LDA": 27.1, "HSE06": 27.9}, {"member": "n = 2 (Zr14Hf12W4O64)", "note": "Its own record lists a doubt. The cell that is listed as the polar phase is strongly distorted, and lies 25% of the way to the monoclinic phase. In r²SCAN no saddle was found near the free path's top, so it has no value there.", "PBEsol": 40.5, "LDA": 24.9, "HSE06": 57.6}]}, {"quantity": "the polarisation that reverses by the tetragonal structure, in μC/cm²", "methods_and_checks": ["DFT, from structures that the learned potential PET-MAD proposed. Each semilocal functional has its own relaxations, and any other method is a single point on those of r²SCAN+rVV10. The nearest checks against measurements follow, for r²SCAN+rVV10. The polarisation by the tetragonal route, against spontaneous ones inferred from Y-doped HfO2 films: 12% off on 3 values (mark 20%). This met our marks. That polarisation, against √3 times the remanent one of (111) HfO2 films with Ce, Y or Zr: 2.1 times as large on 5 values (mark 20%); the changes are 46% off; 2 of 2 go the right way. This missed our marks. A remanent value counts only the part of a film that is polar and switches."], "members": [{"member": "n = 0 (Hf16Zr16O64)", "r²SCAN+rVV10": 53.8, "r²SCAN": 52.0, "PBEsol": 54.5, "LDA": 56.7}, {"member": "n = 1 (Zr15Hf14W2O64)", "r²SCAN+rVV10": 54.3, "r²SCAN": 51.4, "PBEsol": 54.9, "LDA": 57.6}, {"member": "n = 2 (Zr14Hf12W4O64)", "note": "Its own record lists a doubt. The cell that is listed as the polar phase is strongly distorted, and lies 25% of the way to the monoclinic phase.", "r²SCAN": 33.9, "PBEsol": 38.4, "LDA": 43.2}]}, {"quantity": "the polarisation that reverses across the cation planes, in μC/cm²", "methods_and_checks": ["DFT, from structures that the learned potential PET-MAD proposed. Each semilocal functional has its own relaxations, and any other method is a single point on those of r²SCAN+rVV10. The nearest checks against measurements follow, for r²SCAN+rVV10. The polarisation by the tetragonal route, against spontaneous ones inferred from Y-doped HfO2 films: 12% off on 3 values (mark 20%). This met our marks. That polarisation, against √3 times the remanent one of (111) HfO2 films with Ce, Y or Zr: 2.1 times as large on 5 values (mark 20%); the changes are 46% off; 2 of 2 go the right way. This missed our marks. A remanent value counts only the part of a film that is polar and switches."], "members": [{"member": "n = 0 (Hf16Zr16O64)", "r²SCAN+rVV10": 67.3, "r²SCAN": 68.5, "PBEsol": 67.0, "LDA": 66.7}, {"member": "n = 1 (Zr15Hf14W2O64)", "r²SCAN+rVV10": 67.2, "r²SCAN": 69.3, "PBEsol": 66.9, "LDA": 66.3}, {"member": "n = 2 (Zr14Hf12W4O64)", "note": "Its own record lists a doubt. The cell that is listed as the polar phase is strongly distorted, and lies 25% of the way to the monoclinic phase.", "r²SCAN": 86.2, "PBEsol": 83.1, "LDA": 78.9}]}]}